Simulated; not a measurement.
{"material": "amorphous SiO₂/largely crystalline HfO₂ with an oxide layer of 75% Ba and 25% Ga", "family": "dipole layers between amorphous silica and largely crystalline hafnia", "design": {"dopant": "Ba", "codopant": "Ga", "share": 25}, "added_cations_1e14_per_cm2": {"Ba": 5.44, "Ga": 1.81}, "method": "Learned potentials made this structure. NEP89 quenched the two films, and PET-MAD relaxed them, and then, with every mass set to 25 u, melted the middle of the stack at 5000 K, held it at 3200 K for 4.5 ps, cooled it to 1400 K in 9 ps and then to 100 K, and relaxed it. r²SCAN at 500 eV (PAW, Γ point, dipole correction) then relaxed it for up to 12 steps, towards 0.12 eV/Å. Atoms tagged 0 stayed where the potentials put them, and those tagged 2 moved as one body. The undoped stacks' and crystalline oxides' values were calculated beforehand in the DFT code, with the same PAW files. A threshold shift is the vacuum step of a blank, which is the same stack with a layer of HfO₂, less this stack's.", "check_against_measurements": "This method missed its check: for six elements, differences between mean shifts were 0.32 V off, where 0.25 was allowed and predicting no change gives 0.44. That supports a large change's direction, and not its size. The other quantities are unchecked. No measured shift was compared for Ba. No measured shift was compared for Ga.", "limits": "There is no silicon channel, gate metal or fixed charge, and the layer was put at the interface by hand. The potentials have no explicit long-range electrostatics. PET-MAD's energies favour large dipoles more than r²SCAN's do, so it probably exaggerates differences between layers. The slab's free faces can set its gap. The melt's height is fixed by an assumed volume for each oxide, which the added thickness mostly repeats.", "note": "This is one small glass. Its step scatters from glass to glass by 0.6 to 1.2 V, depending on the layer, so only the mean of many is a prediction. A state's shares are as the DFT code divides it among the atoms, and another division would give other shares.", "zero_of_the_shifts": "The blank only adds HfO₂ to HfO₂, which should shift nothing, yet its vacuum step lies 0.26 ± 0.05 V from that of the stack with no layer, for an unknown cause. So the zero of these shifts is unsure by about that much, and those from the blank were mostly more negative than the measured ones.", "threshold_shift_of_all_cells_V": {"mean": -0.986, "standard_error": 0.088, "cells": 128, "mean_from_the_stack_with_no_layer": -0.721}, "r2SCAN": {"vacuum_step_hafnia_less_silica_eV": 0.125, "slab_gap_eV": 3.696, "highest_filled_state_shares": {"O": 0.94, "Si": 0.0, "Hf": 0.05, "Ga": 0.0, "Ba": 0.01}, "lowest_empty_state_shares": {"O": 0.62, "Si": 0.12, "Hf": 0.03, "Ga": 0.02, "Ba": 0.21}, "threshold_shift_V": -1.548, "largest_force_left_eV_per_angstrom": 0.275, "dopants": {"Ba": {"effective_coordination_number": 5.29, "oxygen_bond_angstrom": 2.69, "share_of_its_oxygens_on_Si": 0.31, "share_of_its_oxygens_on_Hf": 0.73}, "Ga": {"effective_coordination_number": 4.28, "oxygen_bond_angstrom": 1.894, "share_of_its_oxygens_on_Si": 0.0, "share_of_its_oxygens_on_Hf": 1.0}}, "Si_O_Si_bridges": 45, "oxygens_on_one_Si": 6, "O_O_bonds": 0}, "structure_from_the_learned_potentials": {"cell_angstrom": [10.5, 10.5, 30.0], "elements": "O O Si O O O O O O Si Si O Si Si Si O O O Si O O O Si O O O Si Si O O Si O O O Si O Si O O Si O O O O O Si O Si O Si Si O O Si Si Si O O O O O Si O O O O Si Si O O O O Hf Hf O Hf O O Hf O Hf O O Hf Hf O Hf O Hf O O O O O O Hf O O O O O Hf O Hf O O Hf Hf O O Hf O O O O O O O O O Hf O O O O Hf O O Hf Hf Hf O O Hf O Hf Hf O O O O O Hf O Ga O O O Ba Ba O O Ba Ba Ga O O O O Ba Ba", "tags": "10000100011111010100010000011110100100011101110110011100100100010010101011121212111122212122221111112211112121212221212212112212111122222222112211111111111111111", "positions_angstrom": [[5.499, 4.178, 10.452], [2.27, 1.735, 8.634], [4.449, 5.534, 6.437], [8.019, 7.15, 5.444], [8.524, 3.012, 6.669], [1.669, 6.827, 11.159], [5.318, 6.712, 5.696], [0.569, 9.319, 8.884], [6.514, 10.289, 7.934], [2.895, 0.785, 9.795], [3.015, 5.937, 11.604], [5.732, 8.579, 9.882], [1.758, 4.124, 13.641], [0.934, 1.64, 12.023], [6.81, 8.898, 8.752], [0.343, 4.896, 13.653], [5.598, 1.404, 6.072], [8.332, 9.071, 9.437], [6.651, 0.181, 6.336], [6.735, 7.722, 7.642], [9.37, 0.597, 8.088], [6.498, 0.703, 12.08], [8.494, 4.187, 7.781], [1.124, 5.967, 8.56], [9.398, 8.479, 7.135], [2.342, 7.92, 7.413], [1.857, 1.486, 7.047], [9.608, 3.514, 10.428], [4.325, 1.197, 10.463], [0.67, 7.889, 14.85], [6.176, 1.72, 13.476], [7.057, 4.287, 8.482], [6.221, 6.584, 14.372], [2.818, 5.676, 6.343], [5.484, 4.293, 8.826], [5.679, 4.442, 16.41], [4.62, 2.615, 6.569], [8.17, 0.663, 5.9], [8.886, 5.684, 7.365], [5.201, 8.255, 11.353], [0.352, 0.714, 13.184], [6.899, 5.654, 11.994], [1.88, 10.378, 6.815], [4.294, 6.937, 11.535], [1.743, 2.954, 12.477], [1.273, 5.598, 10.109], [4.791, 5.529, 8.032], [7.107, 6.838, 13.058], [4.334, 9.515, 11.918], [1.972, 9.331, 8.048], [1.638, 6.504, 7.093], [10.212, 2.131, 11.009], [4.534, 1.347, 13.255], [6.699, 4.126, 11.577], [9.27, 1.555, 6.765], [6.573, 7.714, 6.022], [2.747, 4.867, 10.384], [0.367, 1.914, 6.488], [4.869, 4.063, 5.837], [6.346, 3.232, 12.877], [4.868, 2.918, 8.171], [9.285, 6.987, 6.483], [3.149, 9.836, 9.04], [8.107, 3.599, 10.991], [9.59, 3.572, 8.809], [6.321, 9.27, 5.55], [4.855, 0.575, 11.855], [9.541, 9.507, 8.391], [1.875, 0.704, 11.043], [3.066, 2.214, 6.25], [0.025, 4.816, 10.746], [0.346, 6.641, 6.092], [8.17, 4.377, 20.335], [9.763, 4.546, 17.402], [10.122, 5.951, 20.965], [3.152, 0.837, 23.018], [1.118, 0.666, 18.657], [8.402, 9.929, 22.54], [4.151, 8.78, 17.666], [6.65, 7.524, 24.553], [1.428, 4.698, 20.416], [10.115, 0.733, 20.881], [0.536, 5.704, 16.266], [10.072, 1.881, 19.065], [10.151, 6.085, 23.03], [3.148, 4.711, 24.503], [8.405, 3.42, 24.126], [10.262, 3.42, 20.39], [4.903, 8.672, 24.124], [10.316, 8.759, 20.485], [1.403, 7.201, 22.737], [4.9, 1.956, 22.733], [4.902, 7.203, 22.735], [3.15, 9.961, 24.486], [8.613, 0.486, 18.721], [8.509, 9.922, 20.424], [6.703, 0.362, 20.871], [8.475, 7.263, 15.913], [8.544, 4.773, 15.831], [8.446, 5.718, 18.692], [10.15, 7.523, 24.552], [3.152, 6.084, 23.03], [3.139, 0.558, 20.92], [9.846, 7.176, 19.348], [0.019, 8.267, 17.801], [8.522, 3.227, 18.55], [6.651, 6.087, 23.027], [4.887, 10.163, 20.309], [10.156, 2.27, 24.546], [6.426, 3.408, 20.239], [8.402, 8.675, 24.125], [7.968, 8.206, 19.4], [8.407, 4.679, 22.547], [1.406, 1.955, 22.728], [1.397, 9.927, 22.539], [5.146, 0.027, 18.353], [6.654, 9.967, 24.496], [0.334, 2.88, 17.397], [4.907, 9.928, 22.54], [10.156, 4.713, 24.504], [1.486, 10.016, 20.212], [3.152, 2.267, 24.553], [5.956, 7.645, 17.259], [5.164, 5.679, 18.856], [4.897, 4.677, 22.547], [4.901, 3.42, 24.128], [6.782, 5.929, 20.886], [6.652, 4.714, 24.498], [4.727, 4.59, 20.394], [6.799, 6.005, 16.212], [9.835, 6.327, 14.708], [3.085, 5.838, 20.98], [8.4, 7.204, 22.736], [10.154, 0.836, 23.02], [6.652, 2.273, 24.549], [1.402, 8.671, 24.124], [6.652, 0.838, 23.021], [3.154, 7.521, 24.556], [10.151, 9.965, 24.495], [8.403, 1.955, 22.733], [8.67, 7.196, 13.171], [2.823, 9.027, 19.168], [1.404, 3.42, 24.126], [1.402, 4.676, 22.545], [1.125, 7.454, 16.661], [5.187, 8.313, 19.904], [6.489, 8.183, 12.319], [0.726, 5.602, 18.742], [8.929, 9.792, 12.321], [3.179, 8.184, 14.254], [3.061, 3.689, 19.632], [3.573, 9.803, 16.093], [1.652, 1.126, 15.925], [7.911, 9.423, 16.789], [6.372, 7.053, 19.364], [2.899, 5.293, 13.075], [2.277, 3.476, 14.992], [6.9, 1.249, 14.78], [2.945, 7.289, 16.755], [6.391, 2.284, 17.522], [3.161, 4.742, 17.088]]}, "structure_after_r2SCAN": {"cell_angstrom": [10.5, 10.5, 30.0], "elements": "O O Si O O O O O O Si Si O Si Si Si O O O Si O O O Si O O O Si Si O O Si O O O Si O Si O O Si O O O O O Si O Si O Si Si O O Si Si Si O O O O O Si O O O O Si Si O O O O Hf Hf O Hf O O Hf O Hf O O Hf Hf O Hf O Hf O O O O O O Hf O O O O O Hf O Hf O O Hf Hf O O Hf O O O O O O O O O Hf O O O O Hf O O Hf Hf Hf O O Hf O Hf Hf O O O O O Hf O Ga O O O Ba Ba O O Ba Ba Ga O O O O Ba Ba", "tags": "10000100011111010100010000011110100100011101110110011100100100010010101011121212111122212122221111112211112121212221212212112212111122222222112211111111111111111", "positions_angstrom": [[5.512, 4.161, 10.444], [2.27, 1.735, 8.634], [4.449, 5.534, 6.437], [8.019, 7.15, 5.444], [8.524, 3.012, 6.669], [1.644, 6.997, 11.114], [5.318, 6.712, 5.696], [0.569, 9.319, 8.884], [6.514, 10.289, 7.934], [2.928, 0.815, 9.792], [2.995, 6.157, 11.644], [5.696, 8.586, 9.831], [1.768, 4.48, 13.758], [1.064, 1.842, 12.142], [6.81, 8.898, 8.752], [0.351, 5.255, 13.794], [5.598, 1.404, 6.072], [8.325, 9.052, 9.397], [6.651, 0.181, 6.336], [6.735, 7.722, 7.642], [9.37, 0.597, 8.088], [6.623, 0.882, 11.819], [8.494, 4.187, 7.781], [1.124, 5.967, 8.56], [9.398, 8.479, 7.135], [2.342, 7.92, 7.413], [1.857, 1.486, 7.047], [9.65, 3.602, 10.445], [4.394, 1.268, 10.33], [0.486, 8.508, 14.703], [6.388, 1.754, 13.284], [7.057, 4.287, 8.482], [6.261, 6.804, 14.325], [2.818, 5.676, 6.343], [5.484, 4.293, 8.826], [5.74, 5.265, 16.675], [4.62, 2.615, 6.569], [8.17, 0.663, 5.9], [8.886, 5.684, 7.365], [5.247, 8.353, 11.341], [0.679, 0.84, 13.339], [6.765, 5.759, 11.951], [1.88, 10.378, 6.815], [4.289, 7.096, 11.526], [1.747, 3.209, 12.682], [1.292, 5.708, 10.129], [4.791, 5.529, 8.032], [7.112, 6.939, 12.983], [4.423, 9.665, 11.831], [1.972, 9.331, 8.048], [1.638, 6.504, 7.093], [10.312, 2.299, 11.147], [4.737, 1.364, 13.176], [6.721, 4.22, 11.56], [9.27, 1.555, 6.765], [6.573, 7.714, 6.022], [2.761, 5.017, 10.467], [0.367, 1.914, 6.488], [4.869, 4.063, 5.837], [6.458, 3.321, 12.883], [4.868, 2.918, 8.171], [9.285, 6.987, 6.483], [3.149, 9.836, 9.04], [8.149, 3.746, 10.988], [9.59, 3.572, 8.809], [6.321, 9.27, 5.55], [4.999, 0.692, 11.698], [9.541, 9.507, 8.391], [2.017, 0.92, 11.126], [3.066, 2.214, 6.25], [0.032, 4.929, 10.732], [0.346, 6.641, 6.092], [8.065, 5.418, 20.485], [9.752, 5.463, 17.611], [9.93, 6.919, 21.028], [3.012, 1.825, 23.116], [0.986, 1.592, 18.817], [8.262, 10.916, 22.637], [4.034, 9.612, 17.756], [6.511, 8.511, 24.65], [1.321, 5.663, 20.523], [9.962, 1.679, 20.997], [0.549, 6.443, 16.325], [9.947, 2.82, 19.24], [10.012, 7.072, 23.127], [3.008, 5.698, 24.601], [8.265, 4.408, 24.224], [10.22, 4.375, 20.53], [4.763, 9.659, 24.221], [10.207, 9.726, 20.498], [1.263, 8.188, 22.835], [4.761, 2.943, 22.83], [4.762, 8.19, 22.832], [3.01, 10.949, 24.584], [8.476, 1.45, 18.81], [8.365, 10.878, 20.516], [6.545, 1.294, 20.922], [8.366, 8.158, 15.502], [8.574, 5.616, 15.975], [8.309, 6.721, 18.719], [10.01, 8.51, 24.65], [3.012, 7.072, 23.127], [3.032, 1.498, 21.005], [9.737, 8.154, 19.394], [-0.182, 9.071, 17.681], [8.446, 4.222, 18.763], [6.511, 7.075, 23.124], [4.739, 11.012, 20.414], [10.016, 3.258, 24.644], [6.313, 4.431, 20.412], [8.262, 9.662, 24.222], [7.864, 9.174, 19.475], [8.267, 5.667, 22.644], [1.266, 2.942, 22.825], [1.258, 10.914, 22.637], [4.985, 0.902, 18.465], [6.514, 10.954, 24.593], [0.232, 3.777, 17.571], [4.768, 10.915, 22.638], [10.017, 5.7, 24.601], [1.392, 10.95, 20.351], [3.012, 3.255, 24.65], [5.933, 8.468, 17.29], [4.974, 6.627, 18.936], [4.758, 5.664, 22.645], [4.762, 4.408, 24.225], [6.668, 6.941, 20.952], [6.513, 5.701, 24.595], [4.573, 5.607, 20.51], [6.818, 6.791, 16.238], [9.812, 6.769, 14.701], [2.945, 6.838, 21.072], [8.261, 8.191, 22.833], [10.014, 1.823, 23.117], [6.512, 3.261, 24.646], [1.262, 9.658, 24.222], [6.512, 1.825, 23.118], [3.015, 8.508, 24.653], [10.012, 10.952, 24.592], [8.264, 2.942, 22.83], [8.703, 7.13, 13.01], [2.676, 9.929, 19.252], [1.265, 4.407, 24.223], [1.262, 5.663, 22.642], [0.975, 8.249, 16.568], [5.055, 9.184, 19.882], [6.568, 8.312, 12.248], [0.623, 6.574, 18.836], [9.032, 9.866, 13.175], [2.794, 9.611, 14.14], [2.948, 4.659, 19.74], [3.515, 10.75, 16.232], [1.542, 1.91, 16.297], [7.844, 10.224, 16.845], [6.288, 7.955, 19.338], [2.879, 5.576, 13.122], [2.32, 3.997, 15.17], [7.274, 1.147, 14.429], [2.802, 8.24, 16.699], [6.238, 3.18, 18.105], [3.179, 5.651, 17.078]]}, "run_times": ["melt and quench of 2 cells with the learned potential PET-MAD, 64 runs (161 atoms): 2,061 to 5,702 s each on 4 vCPUs (AMD EPYC, Intel Xeon).", "r²SCAN relaxation, 128 runs (161 atoms): 118 to 1,322 s each on 16 vCPUs (AMD EPYC, Intel Xeon).", "HSE06 single point, 4 runs (161 atoms): 533 to 965 s each on 16 vCPUs (AMD EPYC, Intel Xeon)."]}